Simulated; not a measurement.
{"fragment": "MoOCl", "formula": "MoOCl", "face": "β-Mo₂N(001)", "about": "Part of a network of reactions for the thermal atomic layer deposition of Mo2N on itself. The slab was cut from the crystal at rev-vdW-DF2's lattice (a = 4.244, c = 7.987 Å), and is 10.3 Å thick, with its lowest 67% of atoms held and Mo and N outermost. In rev-vdW-DF2 it had the lowest surface energy of 12 endings with the film's own formula, of 8 low-index faces that aren't polar, each in its smallest cell. In rev-vdW-DF2's tests of this slab with Cl, CO and an adatom, a finer k-mesh than the energies' moved an energy of adsorption by up to 0.03 eV (1.3%), a wider cell (where the site was the same) by 0.01 eV (0.4%), and more held layers by 0.01 eV (0.6%), where the percentages are of those energies' mean size. In rev-vdW-DF2 3.5% of the bulk crystal's phonon modes are imaginary, down to 125i cm⁻¹, so it may distort, though this slab didn't. By that functional's static energies this ending would take up more N wherever the film is stable, so a lone fragment here binds to a face that would probably be partly covered. Vibrations are taken on a rigid slab, so by the reduced mass the stretch of a bond to one of its N, other than H's, can be a quarter or more too low. The film is taken to be this form of the crystal, though it may grow in another, or be amorphous.", "method": "Plane-wave PAW DFT. rev-vdW-DF2 made the structures and vibrations, from starts that learned potentials proposed, and r²SCAN+rVV10, optB88-vdW and RPBE are single points on those structures. optB88-vdW is close kin to rev-vdW-DF2, so their agreement shows little, and RPBE has no dispersion, so it binds large fragments too weakly. A star marks what is adsorbed. Each fragment is alone in its cell on a clean face, where a film that grows is crowded and rough. Energies are electronic, with no zero-point energy unless they say so. The slab is Mo72N36, with its lowest 72 atoms held, in a cell of 1.08 nm² by 25 Å, with a dipole correction. Its k-mesh is 2×2 shifted for structures and 3×3 shifted for energies, which are extrapolated from a Gaussian smearing of 0.2 eV. Each energy had a search for lower electronic states. rev-vdW-DF2's also tested for a magnet, and the other methods have spin only where it found one. Free molecules and solids were relaxed in rev-vdW-DF2 too, in cells and meshes of their own, and each method has one cutoff for them and the slab. Atoms count as bonded within 1.22 times the sum of their covalent radii plus 0.1 Å, and hollows of different stacking aren't told apart. Wavenumbers are with the slab held still, so by the reduced mass the stretch of a bond to one of its atoms is too low, by up to about half where that atom is much the lighter.", "search": "The learned potential PET-MAD relaxed 112 starts, which were made by docking it at random sites. It then tried 64 changes to the lowest. Another learned potential relaxed 144 more starts. DFT relaxed 2 of the proposed structures.", "known_errors": ["Against 9 binding energies of H, O and small molecules on Ru, Rh and Ir, derived from measurements, the mean absolute error was 0.33 eV (29% of the mean size) in rev-vdW-DF2, 0.49 (43%) in r²SCAN+rVV10, 0.33 (29%) in optB88-vdW and 0.29 (25%) in RPBE. In rev-vdW-DF2, all of them were too strong. RPBE's error is mostly that of NH₃ and two alkanes, which it binds too weakly or not at all. In rev-vdW-DF2, 7 differences between them of over 0.2 eV (0.61 on average) were 25% off, and 100% had the right sign. So rev-vdW-DF2 missed our pass mark (0.2 eV and 25%, with differences under 50% off and 85% right in sign). Trends between faces are barely tested. No measured case had a halogen, a precursor or a large ligand, or was on Mo or a compound.", "In all 26 whole reactions that were checked against tabulated enthalpies (of metal halides, carbonyls and RuO₄), all four methods put the way from the gaseous precursor to the film too far uphill, by a mean 1.6 to 1.9 eV a molecule (47% to 57% of the mean size). Their spread doesn't show this error, and how it's shared among the steps is unknown.", "A random 75 early fragments were searched again, about three times as hard and from another seed. In rev-vdW-DF2 that found a state over 0.1 eV lower (3% of a mean formation energy) in 6 of them, by at most 0.8 eV. The larger ones among them had had about 50 to 65 starts on PET-MAD, where later ones have 112."], "adsorption_energy_eV": {"reaction": "MoOCl(g) → MoOCl*", "unpaired_electrons_in_the_gas": 3, "rev-vdW-DF2": -5.97, "r²SCAN+rVV10": -5.95, "optB88-vdW": -5.88, "RPBE": -4.45, "range": "1.52 eV, 27% of their mean size (0.09 eV without RPBE)", "signs": "agree"}, "formation_energy_eV": {"reaction": "Mo(solid) + HCl(g) + H2O(g) → MoOCl* + 1.5 H2(g)", "rev-vdW-DF2": -2.52, "r²SCAN+rVV10": -2.68, "optB88-vdW": -2.72, "RPBE": -1.71, "range": "1.01 eV, 42% of their mean size (0.20 eV without RPBE)", "signs": "agree"}, "desorption": {"about": "Whole, by detailed balance with an ideal gas, assuming that every collision sticks with no barrier, on 15 sites a nm². It may react sooner. The adsorbate's atoms vibrate harmonically on a rigid slab, with imaginary modes and those under 50 cm⁻¹ raised to that, which understates the entropy of what is loosely bound.", "°C": [200, 300, 400], "rev-vdW-DF2_zero_point_change_on_adsorbing_eV": 0.06, "free_energy_of_adsorption_at_10_Pa_eV": {"rev-vdW-DF2": [-4.45, -4.15, -3.85], "r²SCAN+rVV10": [-4.43, -4.12, -3.82], "optB88-vdW": [-4.36, -4.06, -3.76], "RPBE": [-2.93, -2.63, -2.33]}, "log10_rate_constant_per_s": {"rev-vdW-DF2": [-43.6, -32.7, -25.1], "r²SCAN+rVV10": [-43.3, -32.5, -24.9], "optB88-vdW": [-42.6, -31.9, -24.4], "RPBE": [-27.4, -19.3, -13.7], "range": [16.2, 13.4, 11.4], "range_without_RPBE": [1.0, 0.8, 0.7]}}, "in_rev-vdW-DF2": {"bonded": "Mo to 4 Mo; Cl to 1 Mo; O to 1 Mo", "bonds_to_the_slab_Å": {"Mo1–Mo(s)": [2.63, 2.63, 2.75, 2.85], "Cl2–Mo(s)": [2.54], "O3–Mo(s)": [2.03]}, "own_bonds_Å": {"Mo1–Cl2": 2.39, "Mo1–O3": 1.81}, "bader_charge_e": -0.75, "bader_charges_e": {"Mo1": 0.79, "Cl2": -0.59, "O3": -0.95}, "work_function_eV": {"clean": 4.15, "with_it": 4.29}, "d_band_centre_of_the_bonded_atoms_when_clean_eV": -0.3, "largest_move_of_a_slab_atom_Å": 0.16, "wavenumbers_cm-1": "99 117 120 177 188 263 319 409 724", "poses_and_their_eV_above_it_on_the_structures_mesh": [["Mo to 4 Mo; Cl to 1 Mo; O to 1 Mo", 0.0], ["Mo to 4 Mo; Cl to 1 Mo; O to 1 Mo", 0.19]], "structure_Å": "Mo1 0.00 0.00 1.53; Cl2 1.61 1.60 2.26; O3 -1.28 -1.27 1.73; Mo(s) -1.47 -1.46 -0.28; Mo(s) 1.57 1.56 -0.28; Mo(s) -1.34 1.46 -0.21; Mo(s) 1.45 -1.35 -0.21"}, "run_times": ["a search for a fragment's poses with the learned potential PET-MAD (111 atoms): 930 s on 16 vCPUs (AMD EPYC).", "relaxations with a learned potential, and not DFT (111 atoms): 12 s on one shared H100.", "rev-vdW-DF2 relaxation of a slab, 3 runs (108 to 111 atoms): 56 to 515 s each on 16 vCPUs (AMD EPYC, Intel Xeon).", "rev-vdW-DF2 single point on a slab, with a search for lower electronic states, 3 runs (108 to 111 atoms): 35 to 498 s each on 16 vCPUs (AMD EPYC, Intel Xeon).", "r²SCAN+rVV10 single point on a slab, with a search for lower electronic states, 2 runs (108 to 111 atoms): 222 to 332 s each on 16 vCPUs (AMD EPYC, Intel Xeon).", "optB88-vdW single point on a slab, with a search for lower electronic states, 2 runs (108 to 111 atoms): 70 to 247 s each on 16 vCPUs (AMD EPYC, Intel Xeon).", "RPBE single point on a slab, with a search for lower electronic states, 2 runs (108 to 111 atoms): 75 to 180 s each on 16 vCPUs (AMD EPYC, Intel Xeon).", "rev-vdW-DF2 force constants of an adsorbate by finite differences in the DFT code (111 atoms): 352 s on 16 vCPUs (AMD EPYC)."]}